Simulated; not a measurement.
{"formula": "Cs2BaNpO5", "space_group": "Immm", "property": "orbital make-up of the electronic states", "method": {"name": "r²SCAN+U (U = 1 eV on Np), with Löwdin's projections of the states", "program": "dft", "known_error": "We haven't tested it with a U on an f shell, and without a U another choice of orbitals often changes a share by 10 to 60% of itself, and typically moves a centre by 0.1 eV, or by 0.3 for an early metal's d and 0.7 for a metal's p."}, "notes": ["The DFT code projects the states on free atoms' orbitals, made orthogonal by Löwdin's method, and our own script averages over energy, so counts and shares are approximate.", "A shell's centre is the mean energy of the middle 80% of its filled states, over all its element's atoms, and its marks are the means around their 10% and 90% points. Its count includes its share of the bonds, so a formally empty shell has one too.", "What a shell has below the lowest energy that is counted, as in the 2s bands of N, O and F, is left out, so its count can be short.", "Energies are from the valence-band top, and states are counted down to −12 eV, or −17 for Cs 5p and Ba 5p. A shell may have gaps between its marks, so its centre is a mean and needn't be a level. Weight in a distant band can pull a mark far out, and the centre too.", "The U lowers the filled states of the shell that it acts on and raises the empty ones, so these figures depend on its size.", "In reality the 5f states of Np are much changed by spin–orbit coupling and by correlation, which are left out, so their figures are only a rough guide.", "The shares of the highest filled and the lowest empty state are means over any states that are degenerate with them. Those within 0.3 eV can differ, since a flatter band nearby can outweigh that state.", "The rest of the states lies in shells that aren't named, such as most elements' outer s, or in no orbital, as between the atoms. Most metals' empty p shells aren't projected on, so their neighbours' counts and shares take in part of that weight.", "The empty d shell of Ba is projected on for the shares, and not for the counts.", "The empty d shell of Cs isn't projected on, so the other atoms' shares take in part of that weight.", "The d shells of Ba and Np are wide enough to take in part of the neighbours' states, so their weight in the filled states can be too high.", "These states are calculated without spin–orbit coupling, which would split Ba 5p and Cs 5p.", "The remaining notes are on the crystal's structure and ground state.", "The ground state's moments on neptunium are the spins alone, without the orbital moments that spin–orbit coupling brings. The real moments on neptunium, and their order, may be quite different, or they may vanish.", "With spin–orbit coupling a gap in r²SCAN+U is usually too narrow, so it needn't be nearer the real one than the gap without.", "r²SCAN+U can choose the wrong magnetic order, or give one to a crystal that really has none."], "caution": "The crystal's structure or ground state is in some doubt; see the notes after the results.", "structure": {"cell": {"a": 4.289, "b": 6.134, "c": 14.195}, "sites": [["Cs", "4i", 0, 0, 0.2802], ["Ba", "2b", 0, 0.5, 0.5], ["Np", "2d", 0.5, 0, 0.5], ["O", "2c", 0.5, 0.5, 0], ["O", "8l", 0, 0.2607, 0.0984]], "relaxed_in": "r²SCAN+U (U = 1 eV on Np)", "starting_structure": "a calculated one from the Alexandria database"}, "values": {"filled_shells": {"Cs 5p": {"electrons_per_atom": 5.9, "centre_eV": -7.75, "lower_mark_eV": -8.5, "upper_mark_eV": -7.0}, "Ba 5p": {"electrons_per_atom": 5.9, "centre_eV": -11.66, "lower_mark_eV": -11.9, "upper_mark_eV": -11.5}, "Np 6d": {"electrons_per_atom": 1.8, "centre_eV": -2.97, "lower_mark_eV": -5.8, "upper_mark_eV": -2.1}, "Np 5f": {"electrons_per_atom": 3.6, "centre_eV": -1.17, "lower_mark_eV": -2.4, "upper_mark_eV": -0.1}, "O 2p": {"electrons_per_atom": 4.8, "centre_eV": -1.78, "lower_mark_eV": -3.1, "upper_mark_eV": -0.4}}, "shares_within_0.3_eV_of_the_valence_band_top_percent": {"O 2p": 53, "Np 5f": 40, "Ba 5d": 1, "the rest": 7}, "shares_within_0.3_eV_of_the_conduction_band_bottom_percent": {"Np 5f": 84, "O 2p": 10, "Ba 5d": 2, "the rest": 4}, "shares_of_the_highest_filled_state_percent": {"O 2p": 79, "Np 5f": 10, "Ba 5d": 1, "the rest": 10}, "shares_of_the_lowest_empty_state_percent": {"Np 5f": 80, "Ba 5d": 7, "O 2p": 6, "the rest": 7}}, "ground_state": {"method": "r²SCAN+U", "program": "dft", "energy_above_hull_meV_per_atom": 30, "magnetic_order": "antiferromagnetic"}, "notes_on_the_results": {"notes": ["The highest energy at which Cs 5p holds most of the states is −7.04 eV, and the next band begins 2.85 eV above that. The highest energy at which Ba 5p holds most of the states is −11.44 eV, and the next band begins 2.70 eV above that.", "The remaining notes are on the crystal's structure and ground state.", "The electrons with a U may settle in several states, and this is the lowest that a search found in this cell."]}, "run_times": {"this_property": ["r²SCAN+U single point with density of states, 2 runs (18 atoms, 4×4×4 k-mesh, 648-point k-mesh for the density of states, spin-polarised): 56 s to 2.0 min each on 16 vCPUs.", "Of these, the runs added for the analysis of the shells (methods run: r²SCAN+U) used 15 vCPU-minutes.", "Of these, the runs added for the analysis of the band edges (methods run: r²SCAN+U) used 31 vCPU-minutes.", "A calculation may also rest on runs that weren't added for it."]}}